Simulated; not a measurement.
{"formula": "Ag2Al5", "space_group": "C2/m", "property": "relaxed structure and formation energy", "method": {"name": "r²SCAN", "program": "dft", "known_error": "On alloys and other crystals with few anions or none in our tests, it missed measured formation enthalpies by 0.05 eV per atom and volumes by 1.5% on average. Its competing phases and elements may have used any of our builds. Put on one zero, their energies agreed within 0.13 meV per atom in nine of ten, but about one magnetic run in fifty ended in another state."}, "notes": ["A learned potential took the relaxation's first steps, and DFT finished it. No distortion of lower symmetry was looked for, except any that an order of spins or orbitals brings, so the crystal may be unstable against one.", "The hull is built from a list of measured and predicted phases of these elements, in the same method. Most of those were relaxed by a learned potential and then loosely by DFT, which in a few left the potential's cell as it was.", "In our tests the cohesive energies of 22 transition metals missed by 0.4 eV per atom on average, and a compound carries its elements' errors in proportion.", "The states at the Fermi level are averaged over about 0.1 eV.", "A label such as Al1 counts that element's sites, in the structure's order.", "The formation energy is relative to fcc Ag and fcc Al."], "caution": "Some of these results are doubtful; see the notes after them.", "values": {"formation_energy_eV_per_atom": -0.002, "energy_above_hull_meV_per_atom": 22, "cohesive_energy_eV_per_atom": 3.39, "band_gap_eV": 0.0, "states_at_fermi_level_per_eV_per_atom": 0.29, "unenhanced_sommerfeld_coefficient_mJ_per_K2_per_mol_of_atoms": 0.69, "density_g_per_cm3": 5.11, "volume_Å3_per_atom": 16.27, "magnetic_order": "none", "dimensions_of_bonding": 3, "is_polar": false, "nearest_neighbours_Å": {"Ag–Al": 2.79, "Al–Al": 2.81}, "neighbours": {"Ag": "7 Al (2 at 2.79, 3 at 2.82 and 2 at 2.85 Å) and 5 Ag (2 at 2.85, 1 at 2.88 and 2 at 2.92 Å) [cuboctahedron]", "Al1": "12 Al at 2.81 to 2.88 Å [cuboctahedron]", "Al2": "2 Ag at 2.79 Å and 10 Al at 2.81 to 2.88 Å [cuboctahedron]", "Al3": "5 Ag (3 at 2.82 and 2 at 2.85 Å) and 7 Al at 2.84 to 2.87 Å [cuboctahedron]"}, "lowest_mixture_of_other_formulas": [{"formula": "AgAl", "space_group": "Pmmn", "share_of_atoms": 0.571, "formation_energy_eV_per_atom": -0.043, "structure_is_from": "Alexandria"}, {"formula": "Al", "share_of_atoms": 0.429}], "energy_above_that_mixture_meV_per_atom": 22}, "structure": {"cell": {"a": 9.49, "b": 2.852, "c": 8.472, "beta": 96.71}, "sites": [["Ag", "4i", 0.1433, 0, 0.5779], ["Al", "2a", 0, 0, 0], ["Al", "4i", 0.2828, 0, 0.1422], ["Al", "4i", 0.4299, 0, 0.712]], "relaxed_in": "r²SCAN", "before_relaxation": {"source": "a calculated one from the Alexandria database", "space_group": "C2/m", "cell": {"a": 9.322, "b": 2.984, "c": 8.508, "beta": 96.31}, "sites": [["Ag", "4i", 0.1443, 0, 0.5816], ["Al", "2a", 0, 0, 0], ["Al", "4i", 0.2822, 0, 0.1414], ["Al", "4i", 0.43, 0, 0.7112]]}}, "notes_on_the_results": {"notes": ["Another structure of this formula, one from Alexandria in space group R-3m, lies 8 meV per atom below the crystal. That structure has a formation energy of −0.010 eV per atom and 16.3 Å³ per atom, and is listed with 7 atoms in its primitive cell. On its own mesh of k-points, that structure's gap is zero in r²SCAN.", "No moments survive from a start with parallel spins."]}, "run_times": {"relaxation_and_ground_state": ["The learned potential PET-MAD, first guess at the structure, which DFT may not use (7 atoms): 8 s on 4 vCPUs (AMD EPYC).", "r²SCAN single point, 3 runs (7 atoms): from 9 s (288 k-points, light settings) to 13 s (288 k-points, spin-polarised, light settings) on 4 vCPUs (Intel Xeon), summing to 34 s.", "r²SCAN single point (7 atoms, 864 k-points): 6 s on 16 vCPUs (Intel Xeon).", "r²SCAN relaxation, 2 runs (7 atoms): 12 s (400 k-points, 11 steps) and 27 s (864 k-points, 10 steps) on 16 vCPUs (Intel Xeon).", "r²SCAN single point with band energies (7 atoms, 432 k-points, bands at 546 k-points): 9 s on 16 vCPUs (Intel Xeon).", "Together these used 17 vCPU-minutes."]}}